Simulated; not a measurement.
{"formula": "NbCuGa", "space_group": "P2_1/m", "property": "relaxed structure and formation energy", "method": {"name": "r²SCAN", "program": "dft", "known_error": "On alloys and other crystals with few anions or none in our tests, it missed measured formation enthalpies by 0.05 eV per atom and volumes by 1.5% on average. Its competing phases and elements may have used any of our builds. Put on one zero, their energies agreed within 0.13 meV per atom in nine of ten, but about one magnetic run in fifty ended in another state."}, "notes": ["DFT took every step of the relaxation. No distortion of lower symmetry was looked for, except any that an order of spins or orbitals brings, so the crystal may be unstable against one.", "The hull is built from a list of measured and predicted phases of these elements, in the same method. Most of those were relaxed by a learned potential and then loosely by DFT, which in a few left the potential's cell as it was.", "In our tests the cohesive energies of 22 transition metals missed by 0.4 eV per atom on average, and a compound carries its elements' errors in proportion.", "The states at the Fermi level are averaged over about 0.1 eV.", "The formation energy is relative to bcc Nb, fcc Cu and α-Ga."], "caution": "Some of these results are doubtful; see the notes after them.", "structure": {"cell": {"a": 3.094, "b": 4.015, "c": 7.198, "beta": 92.45}, "sites": [["Nb", "2e", 0.2066, 0.25, 0.1175], ["Cu", "2e", 0.7483, 0.25, 0.4623], ["Ga", "2e", 0.2799, 0.25, 0.7382]], "relaxed_in": "r²SCAN", "before_relaxation": {"source": "a calculated one from the Alexandria database", "space_group": "P2_1/m", "cell": {"a": 2.953, "b": 4.235, "c": 7.351, "beta": 93.45}, "sites": [["Nb", "2e", 0.1877, 0.25, 0.1117], ["Cu", "2e", 0.7415, 0.25, 0.4506], ["Ga", "2e", 0.2943, 0.25, 0.7415]]}}, "values": {"formation_energy_eV_per_atom": -0.221, "energy_above_hull_meV_per_atom": 101, "cohesive_energy_eV_per_atom": 4.61, "band_gap_eV": 0.0, "states_at_fermi_level_per_eV_per_atom": 0.4, "unenhanced_sommerfeld_coefficient_mJ_per_K2_per_mol_of_atoms": 0.94, "density_g_per_cm3": 8.41, "volume_Å3_per_atom": 14.89, "magnetic_order": "none", "dimensions_of_bonding": 3, "is_polar": false, "nearest_neighbours_Å": {"Cu–Ga": 2.47, "Nb–Ga": 2.74}, "neighbours": {"Nb": "5 Ga (4 at 2.74 and 1 at 2.75 Å), 6 Nb (2 at 2.89, 2 at 3.09 and 2 at 3.23 Å) and 2 Cu at 2.91 and 2.93 Å", "Cu": "4 Ga (2 at 2.47, 1 at 2.51 and 1 at 2.52 Å), 6 Cu (2 at 2.58, 2 at 2.60 and 2 at 3.09 Å) and 2 Nb at 2.91 and 2.93 Å [distorted anticuboctahedron]", "Ga": "4 Cu (2 at 2.47, 1 at 2.51 and 1 at 2.52 Å), 5 Nb (4 at 2.74 and 1 at 2.75 Å) and 2 Ga at 3.09 Å"}, "lowest_mixture_of_other_formulas": [{"formula": "Nb2CuGa3", "space_group": "Cmcm", "share_of_atoms": 0.4, "formation_energy_eV_per_atom": -0.398, "structure_is_from": "our own calculations"}, {"formula": "Nb3Ga2", "space_group": "P4/mbm", "share_of_atoms": 0.333, "formation_energy_eV_per_atom": -0.449, "structure_is_from": "the Materials Project"}, {"formula": "Cu", "share_of_atoms": 0.267}], "energy_above_that_mixture_meV_per_atom": 88, "lower_form_from_a_second_start": {"space_group": "P4/nmm", "origin_choice": 2, "cell": {"a": 3.61, "c": 6.842}, "sites": [["Nb", "2c", 0.25, 0.25, 0.3703], ["Cu", "2a", 0.75, 0.25, 0], ["Ga", "2c", 0.25, 0.25, 0.7585]]}}, "notes_on_the_results": {"notes": ["Started from a learned potential's guess instead, DFT relaxes the crystal into another form, with space group P4/nmm and 14.86 Å³ per atom, which is 26 meV per atom lower.", "Neighbours in that form: Nb has 5 Ga (1 at 2.66 and 4 at 2.70 Å), 4 Nb at 3.11 Å and 4 Cu at 3.11 Å. Cu has 4 Ga at 2.45 Å, 4 Cu at 2.55 Å and 4 Nb at 3.11 Å [distorted cuboctahedron]. Ga has 4 Cu at 2.45 Å and 5 Nb (1 at 2.66 and 4 at 2.70 Å). The shortest Ga–Ga distance is 3.61 Å.", "The other values and the later notes are of the crystal, and not of that form.", "The crystal lies 101 meV per atom above another structure of this formula, one from our own calculations in space group Cmcm. That structure has a formation energy of −0.321 eV per atom and 14.3 Å³ per atom, and is listed with 12 atoms in its primitive cell. On its own mesh of k-points, that structure's gap is zero in r²SCAN.", "No lower state came from starting with parallel or opposed spins."]}, "run_times": {"relaxation_and_ground_state": ["The learned potential PET-MAD, first guess at the structure, which DFT may not use (6 atoms): 17 s on 4 vCPUs (AMD EPYC).", "r²SCAN single point, 21 runs: from 8 s (6 atoms, 392 k-points, light settings) to 46 s (6 atoms, 360 k-points, spin-polarised, light settings) on 4 vCPUs (Intel Xeon), summing to 7.2 min.", "r²SCAN single point, 5 runs (12 atoms, spin-polarised, light settings): from 11 s (192 k-points) to 14 s (180 k-points) on 16 vCPUs (Intel Xeon), summing to 62 s.", "r²SCAN relaxation, 5 runs (6 atoms): from 7 s (968 k-points, 5 steps) to 23 s (960 k-points, 4 steps) on 16 vCPUs (Intel Xeon), summing to 62 s.", "r²SCAN relaxation (6 atoms, 160 k-points, 6 steps): 20 s on 4 vCPUs (Intel Xeon).", "r²SCAN single point with band energies (6 atoms, 504 k-points, bands at 672 k-points): 12 s on 16 vCPUs (Intel Xeon).", "Together these used 68 vCPU-minutes."]}}